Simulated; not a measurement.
{"formula": "LiGaBr4", "space_group": "P2_1/c", "property": "electronic permittivity and Born charges", "method": {"name": "HSE06 perturbation theory, with the ions held, on the structure from r²SCAN+rVV10", "program": "dft", "known_error": "In our tests of HSE06 on 19 crystals without moments, the electronic permittivity was typically 2% from the measured one, and at worst 35% too low."}, "notes": ["The indices and the reflectance, at normal incidence, hold well below the gap and above the vibrations, and the polarisability is by Clausius and Mossotti's relation. A single permittivity is a mean over directions, and the single index and the reflectance follow from the mean electronic permittivity. The principal indices are listed lowest first, and the birefringence is their spread.", "Tensors have x along a and y in the plane of a and b, and a Born tensor is that of the atom at its site's listed position, with a row for each direction of the field. An element's sites are numbered in the structure's order.", "The structure's stability wasn't tested in HSE06.", "The remaining notes are on the crystal's structure and ground state.", "The gap of a halide in r²SCAN+rVV10 is typically 25 to 35% too narrow, by our tests."], "caution": "Some of these results are doubtful; see the notes after them.", "values": {"electronic_permittivity": 3.2, "refractive_index": 1.79, "principal_refractive_indices": [1.757, 1.794, 1.814], "birefringence": 0.057, "reflectance_below_the_gap": 0.08, "electronic_polarisability_Å3_per_formula_unit": 16.9, "electronic_permittivity_tensor": [[3.28, 0, 0.03], [0, 3.09, 0], [0.03, 0, 3.23]], "born_charges_e": [{"site": "Li", "mean": 1.22, "tensor": [[1.33, 0, -0.09], [0.05, 1.03, 0], [0.13, 0.02, 1.29]]}, {"site": "Ga", "mean": 2.43, "tensor": [[2.61, 0.05, 0.11], [0.03, 2.21, 0.06], [-0.06, 0.05, 2.47]]}, {"site": "Br1", "mean": -1.01, "tensor": [[-1.16, -0.12, 0.32], [-0.16, -0.85, 0.43], [0.31, 0.4, -1.01]]}, {"site": "Br2", "mean": -0.92, "tensor": [[-0.82, 0.2, -0.04], [0.31, -1.16, 0.13], [-0.04, 0.09, -0.79]]}, {"site": "Br3", "mean": -0.83, "tensor": [[-0.53, 0.12, 0.05], [0.12, -0.74, -0.25], [-0.03, -0.22, -1.24]]}, {"site": "Br4", "mean": -0.88, "tensor": [[-1.43, -0.14, -0.35], [-0.12, -0.5, 0.04], [-0.32, 0.03, -0.73]]}]}, "structure": {"cell": {"a": 7.38, "b": 6.736, "c": 13.48, "beta": 92.85}, "sites": [["Li", "4e", 0.1482, 0.0088, 0.3733], ["Ga", "4e", 0.2984, 0.1772, 0.5998], ["Br", "4e", 0.0632, 0.1745, 0.187], ["Br", "4e", 0.1892, 0.6474, 0.067], ["Br", "4e", 0.3122, 0.1726, 0.945], ["Br", "4e", 0.4315, 0.6867, 0.8052]], "relaxed_in": "r²SCAN+rVV10", "starting_structure": "a calculated one from the Materials Project"}, "ground_state": {"method": "r²SCAN+rVV10", "program": "dft", "energy_above_hull_meV_per_atom": 0, "magnetic_order": "none"}, "notes_on_the_results": {"notes": ["Those differ slightly, which adds to the error of any difference between the runs, and can by itself fail a check.", "The field's k-mesh was a little too coarse. So HSE06's response is corrected by two thirds of the change that r²SCAN shows from that mesh to a converged one, since HSE06's electronic permittivity changed by about that share in our tests. Uncorrected, the mean electronic permittivity is 3.15."]}, "run_times": {"this_property": ["HSE06 single point (24 atoms, 4 k-points): 17 s on 16 vCPUs (AMD EPYC).", "HSE06 DFPT permittivity and Born charges with their ground state (24 atoms, 4 k-points): 18 min on 16 vCPUs (AMD EPYC).", "r²SCAN DFPT permittivity and Born charges with their ground state (24 atoms, 4 k-points): 66 s on 16 vCPUs (AMD EPYC).", "r²SCAN DFPT permittivity and Born charges with their ground state (24 atoms, 18 k-points, further k-points of its own for the field's response): 22 s on 16 vCPUs (AMD EPYC).", "Together these used 5.1 vCPU-hours."]}}